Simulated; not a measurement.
{"formula": "Mg2GaPN4", "space_group": "Pmn2_1", "property": "point defect", "of": {"defect": "N vacancy", "site": ["N", "4b", 0.2226, 0.8126, 0.089]}, "method": {"name": "HSE06 supercell at one k-point, with the atoms held where r²SCAN left them after a search in PBEsol, and corrected for its size", "program": "VASP 6.6.1, with our DFT code for the band gap and the permittivities, and pydefect 0.10.1 for the correction", "known_error": "Seven anion vacancies' levels were 0.5 eV from measured ones on average."}, "notes": ["The remaining notes are on the crystal's structure and ground state.", "The gap in r²SCAN is typically 20 to 30% too narrow, by our tests."], "caution": "Some of these results are doubtful; see the notes after them.", "values": {"host_band_gap_eV": 4.05, "stable_charges": [3, 2, 1, 0, -1], "further_charges_may_be_stable": true, "transition_levels": [{"charges": "+3/+2", "above_valence_band_eV": 0.51, "below_conduction_band_eV": 3.54}, {"charges": "+2/+1", "above_valence_band_eV": 0.57, "below_conduction_band_eV": 3.48}, {"charges": "+1/0", "above_valence_band_eV": 2.34, "below_conduction_band_eV": 1.7}, {"charges": "0/-1", "above_valence_band_eV": 2.87, "below_conduction_band_eV": 1.18}]}, "structure": {"cell": {"a": 6.144, "b": 5.633, "c": 5.075}, "sites": [["Mg", "4b", 0.2479, 0.171, 0], ["Ga", "2a", 0, 0.3542, 0.4933], ["P", "2a", 0, 0.6644, 0.9904], ["N", "2a", 0, 0.3924, 0.1112], ["N", "2a", 0, 0.6553, 0.667], ["N", "4b", 0.2226, 0.8126, 0.089]], "relaxed_in": "r²SCAN", "starting_structure": "a calculated one from the Alexandria database"}, "ground_state": {"method": "r²SCAN", "program": "our DFT code", "energy_above_hull_meV_per_atom": 34, "magnetic_order": "none"}, "notes_on_the_results": {"notes": ["Charges from +3 to −1 were calculated, in a supercell of 64 atoms whose images lie 9.8 Å apart. There, at one mean-value k-point, away from Γ, VASP relaxed 15 defect structures with PBEsol, and then, with r²SCAN, the best at each charge that the defect held. A relaxation stops, often at its first step in the second functional, once it is predicted to gain under 4 meV more in the first or 8 meV in the second, and that gain is counted. One that runs out of steps may have up to 50 meV left. The size correction (after Kumagai and Oba) uses a static permittivity of 7.3 to 9.7 by axis. Of three sites it is on the one that is lowest at a charge of +3, by 0.23 and 0.60 eV in PBEsol. Its other charges were started only there, and on another site its levels may differ.", "VASP then ran HSE06 on five of the defect's structures and on the perfect cell, with the atoms held. Those are the states that were stable in r²SCAN or might become so, and the hybrid hasn't tested any other charge. The valence-band top is the perfect cell's highest level, moved by r²SCAN's step from its k-point to the true top, and the gap of 4.0 eV is HSE06's by our DFT code.", "As the Fermi level rises through the gap, the defect's charge seems to go from +3 to +2, then +1, then 0, then −1. (+3/+2) lies 0.51 eV above the valence-band top and 3.54 eV below the conduction-band bottom. (+2/+1) lies 0.57 eV above the valence-band top and 3.48 eV below the conduction-band bottom. (+1/0) lies 2.34 eV above the valence-band top and 1.70 eV below the conduction-band bottom. (0/−1) lies 2.87 eV above the valence-band top and 1.18 eV below the conduction-band bottom.", "Counting from the valence-band top, the study from r²SCAN's energies, in the same gap, has (+3/+2) at 0.45 eV; (+2/+1) at 0.60 eV; (+1/0) at 2.33 eV; (0/−1) at 2.94 eV.", "At a charge of +3, its nearest P (at first 1.68 Å away) moves about 0.45 Å outwards, and its nearest Ga (at first 2.01 Å away) moves about 0.5 Å outwards. At a charge of +2, with one unpaired electron and 66% of the atoms' spin on one P, three N and one Ga, its nearest P (at first 1.68 Å away) moves about 0.25 Å outwards, and its nearest Ga (at first 2.01 Å away) moves about 0.3 Å outwards. At a charge of +1, its nearest P (at first 1.68 Å away) moves about 0.05 Å outwards, and its nearest Ga (at first 2.01 Å away) moves about 0.1 Å outwards. At a charge of 0, with one unpaired electron and 50% of the atoms' spin on one Ga and one P, its nearest P (at first 1.68 Å away) moves about 0.05 Å outwards, and its nearest Ga (at first 2.01 Å away) moves by under 0.05 Å on average. At a charge of −1, its nearest P (at first 1.68 Å away) moves about 0.05 Å outwards, and its nearest Ga (at first 2.01 Å away) moves about 0.1 Å inwards.", "The study in r²SCAN has these doubts, which the hybrid hasn't tested. A separate search, for the crystal's doping limits, found this defect lower, with a formation energy at the valence-band top of −0.07 eV at a charge of +1, though perhaps on another site. So a stable charge or a level may be missing or wrong here.", "The charge +2 is stable by only 0.03 eV, which is within this method's error, so it may not be stable at all. HSE06 often makes so wide a gap too narrow, by a few tenths of an eV or, in the widest, by over 2 eV, so levels may lie further from one edge or both than is given, and one just inside the true gap may be missed."]}, "run_times": {"this_property": ["Our DFT code, r²SCAN single point (16 atoms, 54 k-points): 19 s on 4 vCPUs (Intel Xeon Platinum 8375C).", "Our DFT code, HSE06 single point with band energies (16 atoms, 36 k-points, bands at 1 k-point): 40 s on 16 vCPUs (AMD EPYC).", "Our DFT code, r²SCAN single point with band energies (16 atoms, 108 k-points, bands at 4 k-points): 10 s on 4 vCPUs (Intel Xeon 6975P-C).", "Our DFT code, r²SCAN DFPT Γ-point phonons, permittivity and Born charges with their ground state (16 atoms, 54 k-points, further k-points of its own for the field's response): 47 s on 16 vCPUs (AMD EPYC).", "pydefect, finite-size charge corrections, 20 runs: 2 to 4 s each on 4 vCPUs, summing to 54 s.", "Its runs, timed or not, include those on the perfect crystal, and the semilocal search for the defect's structures."]}}